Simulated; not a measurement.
{"formula": "Sr2TiO3F2", "space_group": "P4/nmm", "property": "Seebeck coefficient against doping and temperature", "of": {"carriers": "holes"}, "method": {"name": "Boltzmann equation at a constant relaxation time, on r²SCAN's bands with spin–orbit coupling", "program": "The DFT code and BoltzTraP2 26.3.1", "known_error": "In our only tests with gaps over 1 eV in r²SCAN, on three oxides and TiCoSb, whose gaps reach 2.2 eV, it fell short of all 14 measured coefficients, typically by a third. Our checks add no k-points between the lines that a note describes, so a value can occasionally be off by several times what they show, above all where many bands cross near an edge, as in a supercell."}, "notes": ["Each mass is that of one parabolic band with as many holes and the same conductivity or Seebeck coefficient.", "While one sign of carrier conducts, the coefficient depends on how the relaxation time changes with energy, and not on its length. The second set of values has scattering in proportion to the density of states, which in doped crystals missed measurements by more, nearly always falling short, and sometimes had the wrong sign.", "The highest power factor is sought among the dopings of 10¹⁷ to 10²¹ per cm³ that give the coefficient the carriers' own sign, and leave the Fermi level within 0.5 eV of the gap.", "Doping only moves the Fermi level in the static crystal's bands, which is crude at 10²¹ per cm³. Phonon drag and polarons are left out, and whether the crystal can be so doped or so heated isn't calculated.", "The remaining notes are on the crystal's structure and ground state.", "The gap in r²SCAN is typically 20 to 30% too narrow, by our tests."], "caution": "Some of these results are doubtful; see the notes after them.", "values": {"net_doping_per_cm3": [1e+18, 1e+19, 1e+20, 1e+21], "seebeck_coefficient_microvolt_per_K": {"300 K": [595, 397, 199, 38], "600 K": [655, 456, 258, 73], "900 K": [690, 491, 293, 102]}, "seebeck_coefficient_with_scattering_by_density_of_states_microvolt_per_K": {"300 K": [593, 394, 197, 34], "600 K": [650, 452, 253, 65], "900 K": [681, 483, 284, 89]}, "seebeck_coefficient_by_axis_microvolt_per_K": {"a": {"300 K": [595, 397, 199, 38], "600 K": [655, 456, 258, 73], "900 K": [690, 491, 293, 102]}, "c": {"300 K": [null, null, null, null], "600 K": [null, null, null, null], "900 K": [null, null, null, null]}}, "conductivity_over_relaxation_time_1e18_per_ohm_m_s": {"300 K": [0.019, 0.19, 1.9, 17], "600 K": [0.018, 0.18, 1.8, 17], "900 K": [0.018, 0.18, 1.8, 17]}, "conductivity_over_relaxation_time_by_axis_1e18_per_ohm_m_s": {"a": {"300 K": [0.028, 0.28, 2.8, 26], "600 K": [0.027, 0.27, 2.7, 26], "900 K": [0.027, 0.27, 2.6, 25]}, "c": {"300 K": [null, null, null, null], "600 K": [null, null, null, null], "900 K": [null, null, null, null]}}, "fermi_level_below_the_valence_band_top_eV": {"300 K": [-0.13, -0.07, 0.0, 0.18], "600 K": [-0.29, -0.17, -0.04, 0.18], "900 K": [-0.47, -0.29, -0.1, 0.17]}, "conductivity_mass_in_electron_masses": {"300 K": [1.5, 1.5, 1.5, 1.6], "600 K": [1.5, 1.5, 1.6, 1.7], "900 K": [1.6, 1.6, 1.6, 1.7]}, "seebeck_mass_in_electron_masses": {"300 K": [2.2, 2.2, 2.1, 1.3], "600 K": [1.7, 1.7, 1.7, 1.3], "900 K": [1.5, 1.5, 1.5, 1.2]}, "highest_power_factor_over_relaxation_time_1e10_W_per_m_K2_s": {"300 K": 7.6, "600 K": 15, "900 K": 21}, "doping_at_that_power_factor_per_cm3": {"300 K": 1e+20, "600 K": 3e+20, "900 K": 4e+20}, "seebeck_coefficient_at_that_power_factor_microvolt_per_K": {"300 K": 170, "600 K": 170, "900 K": 172}, "gap_of_these_bands_eV": 2.72}, "structure": {"origin_choice": 2, "cell": {"a": 3.778, "c": 15.694}, "sites": [["Sr", "2c", 0.25, 0.25, 0.0967], ["Sr", "2c", 0.25, 0.25, 0.3966], ["Ti", "2c", 0.25, 0.25, 0.7372], ["O", "2c", 0.25, 0.25, 0.8484], ["O", "4f", 0.75, 0.25, 0.2948], ["F", "2a", 0.75, 0.25, 0], ["F", "2c", 0.25, 0.25, 0.5566]], "relaxed_in": "r²SCAN", "starting_structure": "a calculated one from the Materials Cloud three-dimensional crystals database, as copied in the data set Massive Atomic Diversity"}, "ground_state": {"method": "r²SCAN", "program": "dft", "energy_above_hull_meV_per_atom": 75, "magnetic_order": "none"}, "notes_on_the_results": {"notes": ["The bands have a gap of 2.72 eV, against a gap of 2.72 eV without spin–orbit coupling.", "The sums count the calculated bands' states within 1.2 eV of the band edges, with BoltzTraP2's limit on the Fermi function's argument (fd._FD_XMAX) set to 60. For the second set, our script finds the mean squared velocity at each energy in bins of 0.005 meV, on up to eight randomly shifted k-meshes.", "BoltzTraP2 interpolated the bands from 254 k-points that symmetry leaves distinct, and misses further points near the edges by about 1 meV. The crystal's lattice planes lie up to 15.7 Å apart, so each k-point near a band edge was put on a line of 16 across the zone, at right angles to those planes. As a check, the sums were repeated with lines of half as many, and with a Fourier series that is smoother from one line to the next, each time with other random shifts. That changes the given tables of Seebeck coefficients and conductivities by 1% or less, with a coefficient's size taken as at least 86 μV/K and at most 500. Any that it changes by over 5%, or doesn't give, is null, as is an axis's coefficient wherever its conductivity is. So is any mass or power factor that rests on one, or itself changes by over 10%, or whose best doping isn't settled.", "The values without an axis are for grains of all orientations side by side. It can conduct under 5% as well along c as it does at best, so the coefficient there is of little use."]}, "run_times": {"this_property": ["r²SCAN+SOC single point with band energies, 4 runs (16 atoms, 36 k-points): from 11 s (bands at 9 k-points) to 46 s (bands at 188 k-points) on 16 vCPUs, summing to 1.7 min.", "BoltzTraP2, band interpolation and Boltzmann transport, 3 runs (16 atoms, 6 bands): from 12 s (145 irreducible k-points) to 22 s (254 irreducible k-points) on 4 vCPUs (AMD EPYC), summing to 56 s.", "Together these used 31 vCPU-minutes."]}}